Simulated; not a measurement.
{"formula": "BaScBi", "space_group": "I4/mmm", "property": "Bader charges", "method": {"name": "r²SCAN+rVV10, with Bader's analysis of the density", "program": "our DFT code", "known_error": "In our tests on over 100 crystals, our DFT code's and VASP's mean charges of an element differed by 0.01 e in the median, and by about 0.3 e at most, in perchlorates, where our DFT code's match a calculation with all the electrons."}, "notes": ["A Bader charge is not an oxidation state: in a salt it's usually smaller, and in an alloy it also counts how the atoms share the space.", "Our own script averages the atoms' charges, and gives any maximum of the density on a bond between two like atoms of a non-metal or metalloid to those atoms.", "Electrons between the atoms, as in an electride, count as an atom's unless the density has a maximum there.", "The values leave out spin–orbit coupling.", "The remaining notes are on the crystal's structure and ground state.", "r²SCAN+rVV10 can give a metal moments that are too large, or that the real one lacks, and can choose the wrong order."], "structure": {"cell": {"a": 4.798, "c": 17.804}, "sites": [["Ba", "4e", 0, 0, 0.1732], ["Sc", "4c", 0, 0.5, 0], ["Bi", "4e", 0, 0, 0.3848]], "relaxed_in": "r²SCAN+rVV10", "starting_structure": "a calculated one from the Alexandria database"}, "values": {"mean_charges_e": {"Ba": 1.09, "Sc": 0.86, "Bi": -1.95}, "mean_basin_volumes_Å3": {"Ba": 32.2, "Sc": 20.5, "Bi": 49.7}}, "ground_state": {"method": "r²SCAN+rVV10", "program": "our DFT code", "energy_above_hull_meV_per_atom": 53, "magnetic_order": "ferromagnetic"}, "run_times": {"this_property": ["Our DFT code, r²SCAN+rVV10 single point with Bader charges (6 atoms, 512 k-points, spin-polarised): 29 s on 16 vCPUs (AMD EPYC)."]}}